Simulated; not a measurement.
{"title": "HBr splitting its H–Br bond, from starts over In and AsH, on bare InAs(110) (after 1 HBr)", "sort": "an anion's further protonation", "process": "chemical etching, by neutral molecules or atoms in a vacuum, with no ions, light or solvent", "equation": "*AsH + HBr(g) → Br (on 1 In) + *AsH–H", "notation": "A star marks an atom that is bound to the rest of the solid, a dot a dangling bond, and (g) one molecule or atom in the gas. A cation is written with every halogen that touches it, shared ones included, and without its other anions, so that isn't its valence.", "surface": "bare InAs(110). The surface had already been through *In + *As + HBr(g) → *In–Br + *As–H. Each earlier step gave the lowest such product that a search found, whatever its barrier.", "molecules": ["HBr, hydrogen bromide"], "series": [{"series": "A molecule parts over two of the surface's atoms (the etchant: HBr; the proton's relay: none; the earlier steps: 1 × HBr on one anion; the atoms to which its halves are drawn: a cation and AsH)", "what_changes": "the surface and its site", "here": "bare InAs(110); In and AsH"}, {"series": "A molecule parts over two of the surface's atoms (the etchant: HX; the proton's relay: none; the surface: bare InAs(110); the earlier steps: 1 × HX on one As; the atoms to which its halves are drawn: In and AsH)", "what_changes": "the halogen X", "here": "Br"}], "method": {"slab": "The slab was cut from the bulk crystal, with 5 atomic layers and a bare, relaxed back. The lowest 2 are held. For this record DFT relaxed all but the 24 held atoms of the slab's 62 (In₃₀As₃₀HBr), in a periodic cell of 12.90 by 12.16 Å at 90° (1.57 nm²) that is 27.5 Å high. The cell's sides and the held atoms' places were set beforehand, with our DFT code, another plane-wave PAW code.", "dft": "Plane-wave PAW DFT in VASP 6.6.1, with a cutoff of 500 eV, a 2×2 mesh of k-points shifted from Γ by 0.5 and 0.5 of a step, Gaussian smearing of 0.01 eV and a dipole correction. Each gas is one molecule in a box, at the same cutoff. The PAW datasets are VASP's As_GW, As_d, Br_GW, H_GW and In_d, whose projectors are applied in real space on slabs. Of an element's two, the one with the d shell as valence is for its atoms in the bonds that the search named, those that leave, those bound to N, O or F before the step, and a gas's. Structures were converged on r²SCAN+rVV10's own forces, to 0.03 eV/Å unless a doubt says otherwise, by our optimiser, in which a learned potential only chooses the next point. A few later relaxations took BFGS steps instead. Each energy is then a single point from a fresh start, with its total moment held at a whole number. Where a closed shell on a slab had orbitals that polarise easily, or a narrow gap, a start with opposed moments was tried too, and a triplet if that won, if the gap was narrow or, in r²SCAN+rVV10, if one atom had filled and empty levels close together. A molecule with a small gap was tried at other total moments. Other methods began from r²SCAN+rVV10's moments, and on a slab kept an open shell's total. The lowest state is given, and that search can miss a lower one. The values in HSE06-D3(BJ), rev-vdW-DF2 and RPBE are such single points on r²SCAN+rVV10's structures, and not those methods' own minima or saddles. RPBE has no dispersion term, so can put a state that dispersion binds, as it does a large adsorbed molecule, far too high. Short launches in RPBE start each run, seed its spins, and print the charges of r²SCAN+rVV10's orbitals, which they then hold still. Their energies and forces, of which VASP can warn, aren't used. HSE06's exact exchange is on VASP's coarser grid (PRECFOCK = Fast), which by an estimate puts about 1% of such cases off by 0.02 to 0.05 eV, or over 10% of a small value.", "search": "Paths were searched with the potential PET-MAD (PET-MAD-S 1.6, learned from r²SCAN without spin), with D3(BJ) added. From 3 choices of reacting atoms it relaxed 285 poses with the bonds half made, tried to climb from 3 of them to saddles, and drove the bonds from 30 other starts, and found 17 paths, repeats included. 4 of the lowest paths were then tried in DFT. A path, or another reaction altogether, may exist. Beside those counts, a second search from 23 new starts, with another learned potential, offered DFT two further paths.", "zero_point_terms": "They are harmonic, from the vibrations of 9 atoms at and around the reacting bonds, with all the others held. DFT's are from central differences of 0.03 Å, which soften the turning of an X–H, so that a free H₂'s or HF's reads up to about 200i cm⁻¹. "}, "known_errors": ["This sort of step hasn't been checked against measurements. Where 17 saddles from the same search were set against experiments, mostly for small molecules on silicon and metals, r²SCAN+rVV10's energy from the gas was off by 0.38 eV on average (70% of their mean size), and too low in 16. These checks, and any counts of repeated searches, are from calculations in our DFT code, another code. The quickest 26 of 28 steps that were searched afresh in both codes had the same sort of outcome, though in one a search found only a part of the path. Their r²SCAN+rVV10 barriers and other energies differed by a mean 0.018 eV (under 2%), and by at most 0.05 eV but for two reaction energies (0.13 and 0.28 eV), whose searches probably found different products. The other 2 weren't compared.", "In a random 44 steps with a whole barrier, a harder search from another seed moved that by a mean 0.04 eV (3%), and lowered no highest saddle by over 0.05 eV, but in two it found only a barrier 0.3 or 0.5 eV (5 or 48%) higher. Of eight with a partial or stray path, it lowered one by 1.05 eV (75% of those barriers' mean). Of 11 with no barrier, it gave a saddle in one. ", "Energies are electronic ones, extrapolated to no smearing, with no zero-point, thermal or entropy terms and no spin–orbit coupling. They hold for this slab and coverage, and the slab's size wasn't varied for this case.", "A surface that earlier steps prepared may not be in its lowest form. "], "doubts": ["Some of these results are doubtful; see the notes after them."], "reacting_bonds": {"mechanism_searched": "The molecule's Br is drawn towards In, but may end elsewhere. Its H goes to AsH.", "where_the_product's_search_began": "over two bonded atoms", "bonds_to_form": ["As55–H64"], "bonds_to_break": ["Br63–H64"], "pairs_that_the_search_drew_together": ["In51–Br63"], "bonds_free_to_break_or_stay": ["In51–As55"]}, "outcome": "No path for this step was found, so the barrier is unknown. The search ended thus: “It reacted in another way first.” The product is the lowest that a separate search with the potential found, relaxed by DFT. That was the first search's, and a lower one was then found. The lowest product found is Br (on 3 In) + *AsH–H.", "values": [{"quantity": "barrier", "definition": "No path was found.", "eV": null}, {"quantity": "adsorption energy", "definition": "The energy of the adsorbed complex less that of the reactants apart. It's negative where the gas binds, before it reacts. Only places near the reacting sites were searched.", "eV": {"r²SCAN+rVV10": -0.8, "HSE06-D3(BJ)": -0.83, "rev-vdW-DF2": -0.75, "RPBE": -0.23}, "agreement": "The slab's 3 methods with dispersion agree on the sign, and span 0.08 eV, or 10% of r²SCAN+rVV10's value. RPBE, without dispersion, has the same sign as r²SCAN+rVV10.", "zero_point_term_to_add_eV": {"r²SCAN+rVV10": 0.0}}, {"quantity": "reaction energy", "definition": "The energy of the surface after the step less that of the reactants apart. It's negative where the step releases energy.", "eV": {"r²SCAN+rVV10": -0.64, "HSE06-D3(BJ)": -0.7, "rev-vdW-DF2": -0.59, "RPBE": -0.16}, "agreement": "The slab's 3 methods with dispersion agree on the sign, and span 0.11 eV, or 17% of r²SCAN+rVV10's value. RPBE, without dispersion, has the same sign as r²SCAN+rVV10.", "zero_point_term_to_add_eV": {"r²SCAN+rVV10": 0.04}}, {"quantity": "reaction energy to the lowest product found", "definition": "The energy of the same bond's splitting, to the lowest product found, which a later test on this surface had reached, and DFT relaxed again here. No path to that product was calculated. This case's series take this value. In it In40 is bonded to As46, As44, As34 and Br63; In51 is bonded to As55, As57, As45 and Br63; As55 is bonded to H62, H64 and In51; Br63 is bonded to In40, In49 and In51; H64 is bonded to As55. The lowest product also has In40–As55 and In49–As55 parted, which its energy includes.", "eV": {"r²SCAN+rVV10": -0.99, "HSE06-D3(BJ)": -0.95, "rev-vdW-DF2": -0.99, "RPBE": -0.59}, "agreement": "The slab's 3 methods with dispersion agree on the sign, and span 0.04 eV, or 4% of r²SCAN+rVV10's value. RPBE, without dispersion, has the same sign as r²SCAN+rVV10."}], "states": {"about": "All of these are r²SCAN+rVV10's, unless a key names another method. An atom's number is its place in the cell, and a bonded neighbour is any atom within about 1.3 times the sum of the covalent radii, which at a saddle can be a mere contact. Energies count from the surface before the step, with any arriving gas far away. Stiff vibrations are the harmonic ones above 1300 cm⁻¹, of the atoms around the reacting bonds alone. A slab's gap and edges are those of the whole thin slab at its k-points, surface states and underside included, so they aren't the material's own. Those points omit Γ, so they can overstate even the slab's gap, and serve only to compare states. Where a molecule has no bound empty level, its LUMO is a state of its box. The dipole is the whole cell's, and is positive where its positive end is on top. Bader's charges are from VASP's smooth valence density, in basins that critic2 found, and in tests lay up to 0.23 e from those of our DFT code (about 6% of Si's, and 10% of H's). ", "in_order": [{"state": "the surface before the step", "is": "a minimum", "lengths_Å": {"In51–As55": 2.63}, "stiff_vibrations_per_cm": [2182], "bonded_neighbours_Å": {"In51": "As57 2.56, As45 2.58, As55 2.63", "As55": "H62 1.51, In51 2.63, In40 2.66, In49 2.73"}, "bader_charges_e": {"In51": 0.74, "As55": -0.34}, "gap_eV": {"r²SCAN+rVV10": 1.71, "HSE06-D3(BJ)": 2.03}, "band_edges_from_the_vacuum_eV": {"r²SCAN+rVV10": {"highest_filled": -5.67, "lowest_empty": -3.96}, "HSE06-D3(BJ)": {"highest_filled": -5.83, "lowest_empty": -3.8}}, "dipole_e_Å": -0.25}, {"state": "the arriving gas", "is": "a molecule of HBr", "lengths_Å": {"Br63–H64": 1.42}, "stiff_vibrations_per_cm": [2650], "bonded_neighbours_Å": {"Br63": "H64 1.42", "H64": "Br63 1.42"}, "bader_charges_e": {"Br63": -0.13, "H64": 0.13}, "homo_lumo_gap_eV": {"r²SCAN+rVV10": 6.77, "HSE06-D3(BJ)": 7.31}}, {"state": "the adsorbed complex", "is": "a minimum off the path, the lowest that was found with the gas whole, which may lie at another site", "energy_eV": -0.8, "lengths_Å": {"Br63–H64": 1.59, "Br63–In53": 2.82, "H64–Br61": 1.88}, "stiff_vibrations_per_cm": [2180], "bonded_neighbours_Å": {"In53": "As59 2.62, As47 2.64, As57 2.64, Br63 2.82", "Br61": "H64 1.88, In49 2.66", "Br63": "H64 1.59, In53 2.82", "H64": "Br63 1.59, Br61 1.88"}, "bader_charges_e": {"In53": 0.82, "Br61": -0.49, "Br63": -0.36, "H64": 0.27, "sum over the atoms from the gas": -0.09}, "gap_eV": {"r²SCAN+rVV10": 1.72, "HSE06-D3(BJ)": 2.04}, "dipole_e_Å": -0.11, "other_bonds_since_the_reactants": "In53–Br63 and Br61–H64 formed"}, {"state": "the surface after the step", "is": "a minimum", "energy_eV": -0.64, "lengths_Å": {"As55–H64": 1.52, "Br63–H64": 3.2, "In51–Br63": 2.5, "In51–As55": 3.76}, "stiff_vibrations_per_cm": [2115, 2210], "bonded_neighbours_Å": {"In51": "Br63 2.50, As57 2.56, As45 2.58", "As55": "H62 1.51, H64 1.52, In40 2.68, In49 2.73", "Br63": "In51 2.50", "H64": "As55 1.52"}, "bader_charges_e": {"In51": 0.9, "As55": 0.15, "Br63": -0.53, "H64": -0.25, "sum over the atoms from the gas": -0.78}, "gap_eV": {"r²SCAN+rVV10": 1.7, "HSE06-D3(BJ)": 2.03}, "band_edges_from_the_vacuum_eV": {"r²SCAN+rVV10": {"highest_filled": -5.9, "lowest_empty": -4.19}, "HSE06-D3(BJ)": {"highest_filled": -6.08, "lowest_empty": -4.05}}, "dipole_e_Å": -0.45}]}, "structures": {"about": "Positions in Å of the reacting groups and the atoms that hold them, with the vacuum along +z. The minima and saddles are r²SCAN+rVV10's. The slab is periodic in its plane, so two bonded atoms may be printed a cell apart.", "the surface before the step": "In40 6.43 3.08 12.66; As45 8.61 -1.59 12.68; In49 4.04 0.03 14.84; In51 8.81 0.33 14.39; As55 6.41 1.37 14.69; As57 10.79 1.76 15.17; H62 6.57 2.31 15.87", "the surface after the step": "In40 6.47 3.16 12.60; As45 8.59 -1.58 12.65; In49 3.93 -0.05 14.86; In51 9.29 -0.27 14.76; As55 6.06 1.65 14.77; As57 10.79 1.77 15.17; H62 5.88 2.67 15.88; Br63 8.55 -1.47 16.83; H64 7.36 1.09 15.32"}, "notes_on_the_results": {"doubts": ["One of the potential's lowest adsorbed complexes reacted as DFT relaxed it, by this step or another, so there may be a way with no barrier."]}, "run_times": ["search for the lowest product with the learned potential PET-MAD and D3(BJ), 2 runs (62 to 64 atoms): 143 to 223 s each on 16 vCPUs (AMD EPYC).", "r²SCAN+rVV10 relaxation in VASP, with the learned potential PET-MAD choosing the steps, 10 runs (60 to 64 atoms): 714 to 4,485 s each on 32 vCPUs (AMD EPYC, Intel Xeon).", "r²SCAN+rVV10 single point in VASP, after a rough start in RPBE, 11 runs (60 to 64 atoms): 439 to 2,087 s each on 32 vCPUs (AMD EPYC, Intel Xeon).", "r²SCAN+rVV10 relaxation of a molecule in VASP, with the learned potential PET-MAD choosing the steps (2 atoms): 61 s on 8 vCPUs (AMD EPYC).", "r²SCAN+rVV10 single point of a molecule in VASP, after a rough start in RPBE (2 atoms): 95 s on 8 vCPUs (AMD EPYC).", "relaxations with the learned potential PET-MAD and D3(BJ) (62 atoms): 58 s on 8 vCPUs (AMD EPYC).", "search for the step's paths with the learned potential PET-MAD and D3(BJ), 2 runs (64 atoms): 856 to 1,036 s each on 16 vCPUs (Intel Xeon).", "starts for a second search with the learned potential PET-MAD and D3(BJ), 2 runs (64 atoms): 70 to 87 s each on 8 vCPUs (Intel Xeon).", "searches for saddles and their ends with a learned potential, and not DFT, 2 runs (64 atoms): 111 to 112 s each on one shared H100.", "single points on a second search's paths with the learned potential PET-MAD and D3(BJ), 2 runs (64 atoms): 35 to 47 s each on 4 vCPUs (AMD EPYC).", "r²SCAN+rVV10 search for saddles and their ends in VASP, with the learned potential PET-MAD choosing the steps, 2 runs (64 atoms): 29,621 to 57,520 s each on 32 vCPUs (AMD EPYC).", "r²SCAN+rVV10 relaxation in VASP, by BFGS steps (64 atoms): 4,369 s on 32 vCPUs (Intel Xeon).", "rev-vdW-DF2 single point in VASP, after a rough start in RPBE, 5 runs (62 to 64 atoms): 675 to 1,264 s each on 32 vCPUs (AMD EPYC, Intel Xeon).", "RPBE single point in VASP, after a rough start in RPBE, 5 runs (62 to 64 atoms): 476 to 1,032 s each on 32 vCPUs (AMD EPYC, Intel Xeon).", "HSE06-D3(BJ) single point in VASP, after a rough start in RPBE, 5 runs (62 to 64 atoms): 2,716 to 12,332 s each on 32 vCPUs (AMD EPYC, Intel Xeon).", "rev-vdW-DF2 single point of a molecule in VASP, after a rough start in RPBE (2 atoms): 32 s on 8 vCPUs (AMD EPYC).", "RPBE single point of a molecule in VASP, after a rough start in RPBE (2 atoms): 15 s on 8 vCPUs (AMD EPYC).", "HSE06-D3(BJ) single point of a molecule in VASP, after a rough start in RPBE (2 atoms): 23 s on 8 vCPUs (AMD EPYC).", "r²SCAN+rVV10 force constants by finite differences in VASP, 4 runs (62 to 64 atoms): 10,191 to 12,927 s each on 32 vCPUs (AMD EPYC, Intel Xeon).", "r²SCAN+rVV10 force constants by finite differences in VASP (2 atoms): 238 s on 8 vCPUs (AMD EPYC)."]}